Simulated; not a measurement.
{"molecule": "Si(OMe)4", "what": "How tetramethoxysilane ionises, takes up an electron and breaks into ions, in the gas", "formula": "C4H12O4Si", "ligands": {"OMe": "methoxo"}, "about": "Each species is calculated as one molecule in vacuum, in its lowest form found. Molecules are chosen to fill series, and some have never been made.", "series": ["The ions of M(OMe)4, in the gas", "The ions of Si(OMe)3X, in the gas", "The ions of SiX4, in the gas", "The ions of SiH₄₋ₙ(OMe)ₙ, in the gas", "The ions of SiMe₄₋ₙ(OMe)ₙ, in the gas", "The ions of SiEt₄₋ₙ(OMe)ₙ, in the gas", "The ions of SiF₄₋ₙ(OMe)ₙ, in the gas", "The ions of SiCl₄₋ₙ(OMe)ₙ, in the gas", "The ions of SiBr₄₋ₙ(OMe)ₙ, in the gas", "The ions of SiI₄₋ₙ(OMe)ₙ, in the gas", "The ions of Si(NH2)₄₋ₙ(OMe)ₙ, in the gas", "The ions of Si(NMe2)₄₋ₙ(OMe)ₙ, in the gas", "The ions of Si(OH)₄₋ₙ(OMe)ₙ, in the gas", "The ions of Si(OMe)ₙ, in the gas", "The ions of Si(OMe)₄₋ₙ(OEt)ₙ, in the gas", "Ions by the loss of OMe from M(OMe)4, in the gas", "Ions by the loss of OMe from Si(OMe)3X, in the gas", "Ions by the loss of X from Si(OMe)3X, in the gas", "Ions by the loss of X from SiX4, in the gas", "Ions by the loss of OMe from SiH₄₋ₙ(OMe)ₙ, in the gas", "Ions by the loss of OMe from SiMe₄₋ₙ(OMe)ₙ, in the gas", "Ions by the loss of OMe from SiF₄₋ₙ(OMe)ₙ, in the gas", "Ions by the loss of OMe from SiCl₄₋ₙ(OMe)ₙ, in the gas", "Ions by the loss of OMe from Si(NMe2)₄₋ₙ(OMe)ₙ, in the gas", "Ions by the loss of OMe from Si(OH)₄₋ₙ(OMe)ₙ, in the gas", "Ions by the loss of OMe from Si(OMe)ₙ, in the gas"], "method": {"program": "PySCF 2.15.1, with density fitting. Our own code converges most of its orbitals, by direct minimisation, moves the atoms, and does some of its sums in a faster order.", "structures": "Relaxed in ωB97X-D3(BJ) and def2-TZVP (def2-SVP on C and H past 12 atoms), with core potentials beyond Kr, and with diffuse s and p functions for an anion. Differences of its forces gave the harmonic vibrations. Hirshfeld's charges and spins rest on spherical, spin-restricted Hartree–Fock atoms in their ground configurations, with fractional fillings.", "search": "A neutral's shapes, conformers and spins were searched with the learned potential OrbMol-v2, and then with DFT. Each ion was relaxed in its likely spins, first in def2-SVP, from the neutral's structure, from forms that the potential proposed and, with up to 8 atoms, from stretched and bent ones. It's the lowest form that any start reached, even if its bonds changed. Other isomers weren't searched for, and may lie lower.", "energies": "Differences of single points on those structures, with all electrons and scalar relativity (X2C), in x2c-TZVPPall with diffuse s, p and d functions (on H, x2c-TZVPall with a diffuse s). Each electronic state is the lowest found in ωB97X-D3(BJ), and the other methods start from it. Open shells are unrestricted, and so is a singlet where that was found to lower it. The main method is ωB97M-V, whose VV10 term is added after convergence, and B2GP-PLYP is a double hybrid. Each species has the spin that is lowest in ωB97M-V, unless all three other functionals put another lower. PBE0, and r²SCAN more so, tend to spread a hole or an extra electron too widely, which makes such ions too stable. An anion counts only if it holds its electron, in ωB97M-V and at its own structure, since the energy of one that doesn't depends on the basis.", "CCSD(T)": "On BHandHLYP's determinant of the same state, in x2c-QZVPPall with diffuse s to f functions (on H, x2c-TZVPPall with diffuse s and p). The empty orbitals are cut to the natural ones with fillings over about 10⁻⁴, and MP2 adds the rest. The valence is correlated, with the outer core of groups 1 to 12 and the filled d shell of groups 13 and 14. It isn't extrapolated to a complete basis.", "shared_terms": "Every method's value includes the same spin–orbit shift, from two-component X2C with Boettger's screening, in a split-valence basis, with 30% exact and 70% non-collinear Slater exchange, whose spin part is scaled where a transition metal's spin would otherwise change. In tests that scaling itself lowered a state by up to 0.14 eV (2% of an ionisation energy), and which states had it isn't recorded. The shift can also miss much of a degenerate level's lowering, which matters most in small radicals of heavy metals. Adiabatic values and thresholds are for 0 K, with the same unscaled zero-point energies. Vertical ones have none. An affinity is positive where the anion lies below the neutral.", "neutrals_whose_search_was_refined_in_PBE0-D3(BJ)_in_dft": ["Si(OMe)4", "Si(OMe)3", "OCH3"]}, "checks_against_measurements": ["On 58 measured vertical ionisation energies of main-group molecules (all closed-shell, and mostly halides, hydrides and organics), ωB97M-V is off by a mean of 0.14 eV (1.3%), which passes the limit of 3% that was set beforehand, as do its trends. It had no case like this one, so this counts as unchecked.", "On 34 measured adiabatic ionisation energies of main-group molecules (mostly small hydrides, halides and alkyls, and none of Ga, In, Sn or Zn), ωB97M-V is off by a mean of 0.16 eV (1.6%), which passes the limit of 3% that was set beforehand, as do its trends. It had no case like this one, so this counts as unchecked.", "On 16 measured thresholds of dissociative ionisation (of halomethanes, three hydrides and three carbonyls), ωB97M-V is off by a mean of 0.25 eV (2.1%), which passes the limit of 3% that was set beforehand, as do its trends. It had no case like this one, so this counts as unchecked.", "Vertical affinities and the other thresholds have no check of their own."], "check_of_the_search": "120 of these molecules, of up to 25 atoms, were drawn at random and calculated again from other starts, with twice the search. Of 63 main-group ones, 59 kept their ionisation energies and adiabatic affinity within 0.05 eV (about 0.5% of an ionisation energy), and in 1 a value changed by over 0.2 eV or only one search found the ion. Of 57 with a transition metal, 54 kept their ionisation energies and adiabatic affinity within 0.05 eV (about 0.5% of an ionisation energy), and in none a value changed by over 0.2 eV or only one search found the ion.", "check_in_a_second_code": "Psi4 1.11 repeated ωB97M-V's single points for 56 small molecules drawn at random, from its own first guess and with no search for the electronic state. Of 99 adiabatic ionisation energies and affinities, 88 agree within 0.02 eV (about 0.2% of an ionisation energy, or 1% of an affinity), and 9 differ by over 0.1 eV. In 8 of those Psi4's total energies are the higher, as they would be if it stopped in a higher state. The median difference is 0.3 meV. ", "ionisation": {"vertical_ionisation_energy": {"eV": {"ωB97M-V": 10.44, "PBE0-D3(BJ)": 9.88, "r²SCAN-D4": 9.4, "B2GP-PLYP-D3(BJ)": 10.26, "CCSD(T)": 10.69}, "agreement": "They agree on its sign, and span 1.29 eV (12% of ωB97M-V's).", "of_which_eV": {"spin–orbit": 0.0}}, "adiabatic_ionisation_energy": {"eV": {"ωB97M-V": 9.63, "PBE0-D3(BJ)": 9.3, "r²SCAN-D4": 9.02, "B2GP-PLYP-D3(BJ)": 9.6, "CCSD(T)": 9.82}, "agreement": "They agree on its sign, and span 0.80 eV (8% of ωB97M-V's).", "of_which_eV": {"zero-point": -0.06, "spin–orbit": 0.0}}, "the_ion's_relaxation_from_the_neutral's_structure_in_ωB97M-V_eV": -0.75, "the_orbital_that_is_emptied_in_ωB97M-V": {"percent_on": {"O 2p": 77, "H 1s": 14, "C 2p": 6}, "rms_radius_Å": 2.2, "without_that_electron_it_is_a": "doublet"}}, "attachment": {"notes": ["At the neutral's structure, Si(OMe)4⁻ isn't bound in these calculations, so no vertical affinity is given.", "No form of Si(OMe)4⁻ was found that holds its electron and lies less than 1 eV above Si(OMe)4, in ωB97X-D3(BJ) and without zero-point energy."]}, "breaking": {"a_threshold_is": "The least energy that an electron has to bring, for two parts at rest in their lowest forms. An ion can appear later than that, since no barrier or rate of breaking is calculated, and attachment happens only at the molecule's resonances, which aren't calculated either. A negative threshold means that the step gives out energy. To break a bond into neutrals or an ion pair, an electron usually has to excite the molecule first, which can take several eV more than the energy given. Only the breaks that are listed were calculated, and another, such as one within a ligand or the loss of H2 or HX, may need less.", "breaks": [{"parts": [{"species": "Si(OMe)3", "name": "trimethoxosilicon", "spins": {"Si(OMe)3": "doublet", "Si(OMe)3⁺": "singlet", "Si(OMe)3⁻": "singlet"}, "in_ωB97M-V_eV": {"adiabatic ionisation energy": 5.95, "adiabatic electron affinity": 1.53}}, {"species": "OCH3", "name": "methoxy radical", "spins": {"OCH3": "doublet", "OCH3⁺": "singlet", "OCH3⁻": "singlet"}, "in_ωB97M-V_eV": {"adiabatic ionisation energy, to OCH3⁺ (rearranged)": 7.17, "adiabatic electron affinity": 1.46}, "notes": ["OCH3⁺ has 1 stretched or broken C–H bond (1.89 Å) and 1 new O–H contact at a bonding distance (0.98 Å).", "In the search's def2-SVP, the lowest form with the neutral's bonds is a triplet 3.5 eV higher, which may not be a minimum."]}], "thresholds": [{"bond dissociation energy at 0 K": "Si(OMe)4 → Si(OMe)3 + OCH3", "eV": {"ωB97M-V": 5.35, "PBE0-D3(BJ)": 5.01, "r²SCAN-D4": 4.96, "B2GP-PLYP-D3(BJ)": 5.31, "CCSD(T)": 5.42}, "agreement": "They agree on its sign, and span 0.46 eV (9% of ωB97M-V's).", "of_which_eV": {"zero-point": -0.21, "spin–orbit": 0.0}}, {"dissociative ionisation": "e⁻ + Si(OMe)4 → Si(OMe)3⁺ + OCH3 + 2 e⁻", "eV": {"ωB97M-V": 11.3, "PBE0-D3(BJ)": 11.18, "r²SCAN-D4": 11.17, "B2GP-PLYP-D3(BJ)": 11.29, "CCSD(T)": 11.45}, "agreement": "They agree on its sign, and span 0.28 eV (2% of ωB97M-V's).", "of_which_eV": {"zero-point": -0.15, "spin–orbit": 0.0}, "dissociation_energy_of_Si(OMe)4⁺_into_these_in_ωB97M-V_eV": 1.68}, {"dissociative ionisation": "e⁻ + Si(OMe)4 → Si(OMe)3 + OCH3⁺ (rearranged) + 2 e⁻", "eV": {"ωB97M-V": 12.53, "PBE0-D3(BJ)": 12.38, "r²SCAN-D4": 12.4, "B2GP-PLYP-D3(BJ)": 12.49, "CCSD(T)": 12.57}, "agreement": "They agree on its sign, and span 0.19 eV (2% of ωB97M-V's).", "of_which_eV": {"zero-point": -0.1, "spin–orbit": 0.0}, "dissociation_energy_of_Si(OMe)4⁺_into_these_in_ωB97M-V_eV": 2.9}, {"dissociative attachment": "e⁻ + Si(OMe)4 → Si(OMe)3⁻ + OCH3", "eV": {"ωB97M-V": 3.82, "PBE0-D3(BJ)": 3.71, "r²SCAN-D4": 3.73, "B2GP-PLYP-D3(BJ)": 4.02, "CCSD(T)": 3.99}, "agreement": "They agree on its sign, and span 0.31 eV (8% of ωB97M-V's).", "of_which_eV": {"zero-point": -0.28, "spin–orbit": 0.0}}, {"dissociative attachment": "e⁻ + Si(OMe)4 → Si(OMe)3 + OCH3⁻", "eV": {"ωB97M-V": 3.89, "PBE0-D3(BJ)": 3.64, "r²SCAN-D4": 3.57, "B2GP-PLYP-D3(BJ)": 3.81, "CCSD(T)": 3.88}, "agreement": "They agree on its sign, and span 0.32 eV (8% of ωB97M-V's).", "of_which_eV": {"zero-point": -0.24, "spin–orbit": 0.0}}, {"ion pair": "e⁻ + Si(OMe)4 → Si(OMe)3⁺ + OCH3⁻ + e⁻", "eV": {"ωB97M-V": 9.84, "PBE0-D3(BJ)": 9.81, "r²SCAN-D4": 9.78, "B2GP-PLYP-D3(BJ)": 9.79, "CCSD(T)": 9.91}, "agreement": "They agree on its sign, and span 0.13 eV (1% of ωB97M-V's).", "of_which_eV": {"zero-point": -0.18, "spin–orbit": 0.0}}]}], "notes": ["In ωB97M-V the lowest dissociative ionisation here is e⁻ + Si(OMe)4 → Si(OMe)3⁺ + OCH3 + 2 e⁻, at 11.30 eV. It's the lowest in the other methods too.", "In ωB97M-V the lowest dissociative attachment here is e⁻ + Si(OMe)4 → Si(OMe)3⁻ + OCH3, at 3.82 eV. Another is lower in PBE0-D3(BJ), r²SCAN-D4, B2GP-PLYP-D3(BJ) and CCSD(T)."]}, "structures": [{"species": "Si(OMe)4", "spin": "singlet", "in_ωB97X-D3(BJ)": {"parts": [{"part": "Si", "count": 1, "Hirshfeld_charge_e": 0.55}, {"part": "OMe", "count": 4, "distances_Å": {"Si–O": 1.629}, "Hirshfeld_charge_e": -0.14}], "angles_degrees": {"O–Si–O": [107, 114]}, "zero_point_energy_eV": 4.699, "atoms_Å": "Si 0.000 0.000 0.000; C 2.223 0.552 1.372; O 1.429 0.754 0.213; H 2.527 -0.503 1.465; H 3.125 1.178 1.285; H 1.678 0.845 2.286; C -1.712 1.799 0.982; O -1.160 0.492 1.033; H -2.455 1.891 1.788; H -2.207 1.981 0.015; H -0.933 2.567 1.130; C 0.314 0.159 -2.647; O -0.513 0.344 -1.508; H 0.625 -0.895 -2.747; H -0.262 0.443 -3.541; H 1.216 0.788 -2.587; C -0.824 -2.524 0.287; O 0.244 -1.589 0.261; H -0.403 -3.525 0.462; H -1.369 -2.534 -0.673; H -1.537 -2.288 1.094"}}, {"species": "Si(OMe)4⁺", "spin": "doublet", "⟨S²⟩_in_ωB97M-V": 0.76, "starts_relaxed": {"by the learned potential": 34, "by DFT": 3}, "in_ωB97X-D3(BJ)": {"parts": [{"part": "Si", "count": 1, "Hirshfeld_charge_e": 0.63, "Hirshfeld_spin": 0.01}, {"part": "OMe", "count": 2, "distances_Å": {"Si–O": 1.667}, "Hirshfeld_charge_e": 0.2, "Hirshfeld_spin": 0.49}, {"part": "OMe", "count": 2, "distances_Å": {"Si–O": 1.583}, "Hirshfeld_charge_e": -0.02, "Hirshfeld_spin": 0.01}], "angles_degrees": {"O–Si–O": [88, 109, 113, 120]}, "zero_point_energy_eV": 4.636, "atoms_Å": "Si 0.000 0.000 0.000; C -1.411 -1.350 1.958; O -0.212 -0.751 1.473; H -2.259 -1.162 1.287; H -1.591 -0.903 2.952; H -1.223 -2.426 2.100; C 1.680 -2.086 -0.684; O 0.387 -1.488 -0.643; H 1.848 -2.372 -1.737; H 1.649 -3.009 -0.083; H 2.459 -1.394 -0.339; C 1.453 2.329 0.238; O 1.283 0.928 -0.039; H 0.488 2.856 0.220; H 1.919 2.441 1.226; H 2.117 2.746 -0.531; C -1.748 1.387 -1.618; O -1.398 0.545 -0.505; H -2.158 0.760 -2.422; H -2.514 2.095 -1.277; H -0.871 1.939 -1.987"}}], "run_times": ["ωB97X-D3(BJ) relaxations of a neutral species, with its vibrations, and its single points in four functionals and with spin–orbit coupling, and its ions at that structure, its Hartree–Fock orbitals and its dipole in small fields, in PySCF, 2 runs (16 to 21 atoms): 677 to 1,363 s each on 8 vCPUs (AMD EPYC, Intel Xeon).", "CCSD(T) in a quadruple-zeta basis, in PySCF, 3 runs (21 atoms): 1,520 to 13,310 s each on 32 vCPUs (AMD EPYC, Intel Xeon).", "search over the ions' shapes, conformers and spins, with the learned potential OrbMol-v2, 3 runs (5 to 21 atoms): 34 to 144 s each on 4 vCPUs (AMD EPYC).", "ωB97X-D3(BJ) relaxations of a cation, with its vibrations, and its single points in four functionals and with spin–orbit coupling, in PySCF, 2 runs (16 to 21 atoms): 380 to 1,318 s each on 8 vCPUs (AMD EPYC).", "ωB97X-D3(BJ) relaxations of an anion, in PySCF (21 atoms): 804 s on 8 vCPUs (AMD EPYC).", "CCSD(T) in a quadruple-zeta basis, in PySCF, 6 runs (16 atoms): 355 to 4,320 s each on 16 vCPUs (AMD EPYC, Intel Xeon).", "ωB97X-D3(BJ) relaxations of an anion, with its vibrations, and its single points in four functionals and with spin–orbit coupling, in PySCF (16 atoms): 639 s on 8 vCPUs (AMD EPYC).", "ωB97X-D3(BJ) relaxations of a neutral species, with its vibrations, and its single points in four functionals and with spin–orbit coupling, and its ions at that structure, its Hartree–Fock orbitals and its dipole in small fields, in PySCF (5 atoms): 64 s on 4 vCPUs (AMD EPYC).", "CCSD(T) in a quadruple-zeta basis, in PySCF, 3 runs (5 atoms): 11 to 30 s each on 4 vCPUs (AMD EPYC).", "ωB97X-D3(BJ) relaxations of a cation, with its vibrations, and its single points in four functionals and with spin–orbit coupling, in PySCF (5 atoms): 71 s on 4 vCPUs (AMD EPYC).", "ωB97X-D3(BJ) relaxations of an anion, with its vibrations, and its single points in four functionals and with spin–orbit coupling, in PySCF (5 atoms): 70 s on 4 vCPUs (AMD EPYC)."]}